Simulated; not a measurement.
{"formula": "CoSc6Te5", "space_group": "C2/m", "property": "band gap", "method": {"name": "HSE06, without phonons or spin–orbit coupling", "program": "dft", "known_error": "In our tests on 44 magnetic insulators of 3d metals, HSE06 missed the measured gap, mostly an edge of absorption, by 0.7 eV on average, and was usually too wide."}, "notes": ["Whether the gap is direct is judged in the zone of the magnetic cell, which is twice as large as the crystal's primitive cell and folds its bands.", "Spin–orbit coupling, which is left out, may narrow or close this gap.", "In our tests on 257 tellurides, it took 0.2 eV off the gap in the median, and up to 0.6.", "HSE06 can open a false gap in a magnetic chalcogenide, pnictide or intermetallic compound of V, Cr, Fe, Co or Ni that is really a metal, or make a real gap far too wide: in one of our tests three times the measured one.", "HSE06 with spin–orbit coupling isn't set up here for magnets.", "The remaining notes are on the crystal's structure and ground state.", "r²SCAN+rVV10 can give a metal moments that are too large, or that the real one lacks, and can choose the wrong order."], "caution": "Some of these results are doubtful; see the notes after them.", "structure": {"cell": {"a": 7.139, "b": 12.402, "c": 7.092, "beta": 109.94}, "sites": [["Co", "2a", 0, 0, 0], ["Sc", "4i", 0.2069, 0, 0.774], ["Sc", "8j", 0.2067, 0.1401, 0.211], ["Te", "2d", 0, 0.5, 0.5], ["Te", "4g", 0, 0.3356, 0], ["Te", "4h", 0, 0.1782, 0.5]], "relaxed_in": "r²SCAN+rVV10", "starting_structure": "a guess, made by putting other elements into another crystal's structure, and relaxing or resizing it with learned potentials"}, "values": {"band_gap_eV": 0.29, "gap_type": "indirect", "least_direct_gap_eV": 0.39, "band_gap_with_spin_orbit_eV": null, "sizes_of_the_largest_moments_within_atomic_spheres_μB": {"Co": 1.23, "Sc": 0.16}}, "ground_state": {"method": "r²SCAN+rVV10", "program": "dft", "energy_above_hull_meV_per_atom": 6, "band_gap_eV": 0.0, "band_gap_with_spin_orbit_eV": 0.0, "magnetic_order": "antiferromagnetic"}, "notes_on_the_results": {"notes": ["The moments change markedly in HSE06: one on Co is 1.23 μB, against 0.35 μB in r²SCAN+rVV10.", "The remaining notes are on the crystal's structure and ground state.", "The ground state's bands, in r²SCAN+rVV10, touch or overlap only slightly, and that functional can close a real gap."]}, "run_times": {"this_property": ["HSE06 single point with band energies, 4 runs (24 atoms, 30 k-points, spin-polarised): from 1.9 min (bands at 8 k-points) to 3.1 min (bands at 14 k-points) on 32 vCPUs, summing to 9.8 min.", "PBEsol+U single point, 4 runs (24 atoms, 4 k-points, spin-polarised): 15 to 18 s each on 4 vCPUs (AMD EPYC), summing to 66 s.", "PBEsol+U search for the lowest filling of the orbitals (24 atoms, 4 k-points, spin-polarised, light settings): 60 s on 4 vCPUs (AMD EPYC).", "Together these used 5.3 vCPU-hours."]}}